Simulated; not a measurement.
{"formula": "TlBF4", "space_group": "Pnma", "property": "surface energy and band edges", "of": {"face": "(1 0 0)", "termination": "F (out of BF3), with BF2 (out of BF3) at 1.31 Å, TlF at 2.30 Å, TlF at 3.54 Å, BF3 at 4.54 Å, BF3 at 5.87 Å and TlF at 6.87 Å beneath it as cut"}, "method": {"name": "r²SCAN on a slab, with HSE06 for the band edges that are marked so", "program": "dft", "known_error": "In our tests on ten faces, ionisation energies were on average 0.4 eV off in HSE06 and 0.8 in r²SCAN, and up to 1.1 and 1.7 too low (MgO), and seven faces' affinities 0.3 and 0.4 eV off on average, and up to 0.9 and 1.2; the surface energy is untested."}, "notes": ["The band edges are the crystal's own, and leave out the face's states in the gap.", "The cut isn't flat, but goes round some atoms.", "The slab is bare and stoichiometric. A learned potential (PET-OMat) chose its cut and starting positions, from which r²SCAN relaxed it, with its middle held. A reconstruction may have been missed.", "The remaining notes are on the crystal's structure and ground state.", "Without spin–orbit coupling, the gap in r²SCAN of a halide of Tl or Pb is typically about 10% too narrow.", "With spin–orbit coupling a gap in r²SCAN is usually too narrow, so it needn't be nearer the real one than the gap without."], "caution": "Some of these results are doubtful; see the notes after them.", "structure": {"cell": {"a": 9.136, "b": 5.56, "c": 7.265}, "sites": [["Tl", "4c", 0.1839, 0.25, 0.1653], ["B", "4c", 0.0655, 0.25, 0.6914], ["F", "4c", 0.1807, 0.25, 0.5641], ["F", "4c", 0.4305, 0.25, 0.8968], ["F", "8d", 0.0778, 0.0444, 0.8044]], "relaxed_in": "r²SCAN", "starting_structure": "a measured one from the Crystallography Open Database", "slab": {"atoms": 72, "thickness_A": 27.4, "surface_cell": {"a": 5.56, "b": 7.26, "gamma": 90.0}}}, "values": {"surface_energy_J_per_m2": 0.2, "ionisation_energy_eV": 8.91, "electron_affinity_eV": 2.78, "ionisation_energy_hse06_eV": 9.36, "electron_affinity_hse06_eV": 2.5, "gap_at_face_eV": 5.63, "filled_surface_states_above_valence_top_eV": 0.33, "empty_surface_states_below_conduction_bottom_eV": 0.16, "tensile_surface_stress_averaged_over_directions_N_per_m": 0.0, "outer_atoms_move_out_from_slab_middle_A": {"F": -0.63}}, "ground_state": {"method": "r²SCAN", "program": "dft", "energy_above_hull_meV_per_atom": 0, "magnetic_order": "none"}, "notes_on_the_results": {"notes": ["The gap is wider than any in our tests, so the band edges may be off by more than in those.", "The cut breaks 14.9 Tl–F (2.91 to 2.98 Å) bonds per nm², besides 9.9 Tl–F (3.41 Å) contacts, for the two new faces together.", "The values leave out spin–orbit coupling, which takes the crystal's gap from 6.13 to 5.81 eV, and can move both band edges.", "Another cut of this face, which the learned potential puts about as low or lower, wasn't calculated to the end or failed a check."]}, "run_times": {"this_property": ["The learned potential PET-OMat, first guess at the structure, which DFT may not use (24 atoms): 18 s on 4 vCPUs (AMD EPYC).", "The learned potential PET-OMat, screening and relaxations of candidate slabs, 5 runs: from 2.2 min (at most 128 atoms, 1 face) to 12 min (at most 128 atoms, 12 faces) on 16 vCPUs (AMD EPYC), summing to 29 min.", "r²SCAN relaxation in a fixed cell, 7 runs (cell with vacuum): from 20 s (48 atoms, 6 k-points, 5 steps) to 56 s (48 atoms, 9 k-points, 13 steps) on 16 vCPUs (AMD EPYC), summing to 3.9 min.", "r²SCAN single point, 8 runs (cell with vacuum): from 13 s (48 atoms, 6 k-points) to 30 s (72 atoms, 8 k-points) on 16 vCPUs (AMD EPYC), summing to 2.6 min.", "r²SCAN single point, 5 runs: from 16 s (24 atoms, 36 k-points) to 30 s (48 atoms, 6 k-points, cell with vacuum) on 4 vCPUs (AMD EPYC), summing to 1.9 min.", "r²SCAN single point with band energies, 3 runs (72 atoms, cell with vacuum): from 37 s (12 k-points, bands at 22 k-points) to 57 s (8 k-points, bands at 18 k-points) on 16 vCPUs (AMD EPYC), summing to 2.3 min.", "r²SCAN single point with band energies, 2 runs (24 atoms, bands at 1 k-point): 11 s (18 k-points) and 12 s (24 k-points) on 4 vCPUs (AMD EPYC).", "HSE06 single point with band energies (24 atoms, 18 k-points, bands at 3 k-points): 19 s on 16 vCPUs (AMD EPYC).", "HSE06 single point, 3 runs (48 atoms, 6 k-points, cell with vacuum): 56 to 90 s each on 16 vCPUs (AMD EPYC), summing to 3.4 min.", "Together these used 11 vCPU-hours.", "These runs were for 4 cuts of its faces together."]}}